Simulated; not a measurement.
{"formula": "LiMn5CoP4", "space_group": "Amm2", "property": "magnetic ground state among collinear orders", "method": {"name": "r²SCAN", "program": "dft", "known_error": "On metals of V to Ni other than oxides and halides in our tests, it told rightly whether a magnet has a net moment or is an antiferromagnet in 82 of 96, made strong magnets' net moments 14% too large on average, and gave moments to 13 of 22 that have no magnetic order. Its competing phases and elements may have used any of our builds. Put on one zero, their energies agreed within 0.13 meV per atom in nine of ten, but about one magnetic run in fifty ended in another state."}, "notes": ["The moments are spins alone, and a site's is that within a sphere whose radius is about 0.4 of its atom's shortest bond.", "A label such as Mn1 counts that element's sites, in the structure's order.", "Moments that are too large can reverse the polarisation's sign, as they do in iron.", "r²SCAN puts the magnetic metals Cr, Fe and Co too low in energy beside many of their compounds, so one that has been made can seem unstable, most of all where that element is among its competing phases.", "In our tests r²SCAN made most magnetic metals' net moments too large, a few by over half. A weak moment can be several times too large, and even a large one may not be real."], "caution": "Some of these results are doubtful; see the notes after them.", "values": {"magnetic_order": "ferrimagnetic", "kind_of_order_is_decided_in_this_method": false, "net_moment_μB_per_formula_unit": 11.89, "magnetisation_T": 1.02, "site_moments_μB": {"Mn1": 2.92, "Mn2": 2.69, "Mn3": 2.1, "Co": -0.28, "P1": -0.11, "P2": -0.15, "P3": -0.13}, "spin_polarisation_at_fermi_level_percent": -8, "list_of_orders": [{"order": "parallel spins on Mn1, Mn2 and Mn3 with Co opposed", "energy_meV_per_magnetic_atom": 0}, {"order": "spins opposed in none of the Mn3–Mn3 pairs at 2.63 Å, none of the Mn1–Mn3 pairs at 2.66 Å, all of the Mn2–Mn2 pairs at 2.67 Å, half of the Mn1–Mn2 pairs at 2.70 Å and none of the Mn2–Mn3 pairs at 2.70 Å", "energy_meV_per_magnetic_atom": 14.1}, {"order": "spins opposed in none of the Mn3–Mn3 pairs at 2.63 Å, none of the Mn1–Mn3 pairs at 2.66 Å, none of the Mn2–Mn2 pairs at 2.67 Å, all of the Mn1–Mn2 pairs at 2.70 Å and none of the Mn2–Mn3 pairs at 2.70 Å", "energy_meV_per_magnetic_atom": 16.2}, {"order": "spins opposed in all of the Mn3–Mn3 pairs at 2.63 Å, half of the Mn1–Mn3 pairs at 2.66 Å, none of the Mn2–Mn2 pairs at 2.67 Å, none of the Mn1–Mn2 pairs at 2.70 Å and half of the Mn2–Mn3 pairs at 2.70 Å", "energy_meV_per_magnetic_atom": 34}]}, "structure": {"cell": {"a": 3.375, "b": 6.836, "c": 11.792}, "sites": [["Li", "2a", 0, 0, 0], ["Mn", "2a", 0, 0, 0.4696], ["Mn", "4d", 0, 0.1951, 0.271], ["Mn", "4e", 0.5, 0.1923, 0.6043], ["Co", "2b", 0.5, 0, 0.8032], ["P", "2a", 0, 0, 0.6788], ["P", "2b", 0.5, 0, 0.1777], ["P", "4e", 0.5, 0.2414, 0.4138]], "relaxed_in": "r²SCAN", "starting_structure": "a calculated one from the Open Quantum Materials Database"}, "ground_state": {"method": "r²SCAN", "program": "dft", "energy_above_hull_meV_per_atom": 62}, "notes_on_the_results": {"notes": ["By their coarse meshes of k-points, the list's energies can be several meV off.", "The polarisation is averaged over about 0.1 eV, and is negative since it favours the minority spin.", "The magnetic order is undecided, since the lowest states are too close to rank with confidence. One of them has opposed spins and no net moment, and the values are for another.", "This is the lowest state found from 26 collinear starts. The list's distances and energies, per Mn, are from rougher runs with fewer k-points, on the structure relaxed from parallel spins. With the two compared states relaxed and with the full k-points, the best other state whose large spins aren't parallel (spins opposed in none of the Mn3–Mn3 pairs at 2.63 Å, half of Mn1–Mn3 at 2.66 Å, none of Mn2–Mn2 at 2.67 Å, none of Mn1–Mn2 at 2.70 Å and half of Mn2–Mn3 at 2.70 Å) lies 2.0 meV per Mn higher. The list leaves out further states, from +24 up.", "The best other state, which lay at +24 meV per Mn in the rougher runs, has relaxed into a structure that differs from the ground state's by a strain of up to 2.1% and shifts of up to 0.06 Å. A start with parallel spins that is relaxed from there reaches no clearly lower form."]}}